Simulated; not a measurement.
{"formula": "NbAsO4", "space_group": "P-1", "property": "band gap under pressure", "method": {"name": "r²SCAN, from cells of slightly less and more volume with the shape and atoms relaxed, at 0 K", "program": "dft", "known_error": "In our tests of r²SCAN on nine mostly stiff crystals without moments, the gap's dE/d ln V was on average 1.0 eV from the measured one and its dE/dP 7 meV per GPa, though a soft crystal's error per GPa can be many times that."}, "notes": ["The remaining notes are on the crystal's structure and ground state.", "The gap in r²SCAN is typically 20 to 30% too narrow, by our tests."], "caution": "Some of these results are doubtful; see the notes after them.", "structure": {"cell": {"a": 5.44, "b": 7.594, "c": 8.227, "alpha": 102.59, "beta": 91.48, "gamma": 92.86}, "sites": [["Nb", "2i", 0.2337, 0.3371, 0.1951], ["Nb", "2i", 0.2465, 0.3322, 0.6696], ["As", "2i", 0.1289, 0.8604, 0.1378], ["As", "2i", 0.2952, 0.8779, 0.6698], ["O", "2i", 0.0219, 0.9211, 0.8133], ["O", "2i", 0.0647, 0.8068, 0.3305], ["O", "2i", 0.0707, 0.551, 0.7463], ["O", "2i", 0.1483, 0.2784, 0.9586], ["O", "2i", 0.2696, 0.3367, 0.4522], ["O", "2i", 0.3979, 0.1024, 0.6756], ["O", "2i", 0.4449, 0.5385, 0.2144], ["O", "2i", 0.4875, 0.161, 0.1796]], "relaxed_in": "r²SCAN", "starting_structure": "a guess, made by putting other elements into another crystal's structure, and relaxing or resizing it with learned potentials"}, "values": {"gap_slope_with_pressure_meV_per_GPa": 1.1, "gap_slope_with_log_volume_eV": -0.05, "least_direct_gap_slope_with_log_volume_eV": -0.05, "hydrostatic_bulk_modulus_GPa": 41.4}, "ground_state": {"method": "r²SCAN", "program": "dft", "energy_above_hull_meV_per_atom": 19, "band_gap_eV": 2.61, "magnetic_order": "none"}, "notes_on_the_results": {"notes": ["With 2% less and more volume (steps of 0.02 in ln V), and the shape and atoms relaxed, the pressure changes by +0.95 and −0.71 GPa, which is a bulk modulus of 41.4 GPa. Each 1% of volume changes a by 0.18%, b by 0.27% and c by 0.57%, and the angles too.", "The r²SCAN gap changes by −2 meV when squeezed and by −4 meV when stretched, so dE/d ln V is −0.05 eV and dE/dP is 1.1 meV per GPa. The two sides differ, so that slope is rough.", "The gap stays direct, so the least direct gap has nearly the same slope.", "A slope of under 1 eV in the volume is within the method's error, so even its sign is unsure."]}, "run_times": {"this_property": ["r²SCAN relaxation in a fixed cell, 11 runs (24 atoms, 120 k-points): from 35 s (6 steps) to 1.8 min (7 steps) on 16 vCPUs, summing to 12 min.", "r²SCAN single point with band energies, 3 runs (24 atoms, bands at 67 k-points): from 21 s (36 k-points) to 27 s (30 k-points) on 16 vCPUs (Intel Xeon), summing to 71 s.", "Together these used 3.5 vCPU-hours."]}}